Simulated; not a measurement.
{"formula": "SrYAgSe3", "space_group": "Cmcm", "property": "refractive index and optical absorption", "method": {"name": "r²SCAN+rVV10 by independent particles, moved to HSE06's gap, without excitons, local fields, phonons or spin–orbit coupling", "program": "dft", "known_error": "In our tests on 54 crystals with direct gaps over 1.2 eV, it missed the refractive index measured below the gap by 3% on average, while Abbe numbers were about a quarter too high, and absorption near the edge was often only half the measured."}, "notes": ["The onsets share the error of HSE06's gap. In our tests on 80 compounds of Cu or Ag, HSE06 missed the measured gap by 0.35 eV on average, and was usually too narrow.", "Coordinates of k are in the reciprocal axes of the conventional cell.", "The remaining notes are on the crystal's structure and ground state.", "r²SCAN+rVV10 puts Cu's and Ag's filled d levels too high, so such a compound's gap is typically 0.6 to 1.1 eV too narrow, and can close."], "caution": "Some of these results are doubtful; see the notes after them.", "structure": {"cell": {"a": 4.163, "b": 13.716, "c": 10.627}, "sites": [["Ag", "4c", 0, 0.4723, 0.25], ["Sr", "4c", 0, 0.7547, 0.25], ["Y", "4a", 0, 0, 0], ["Se", "4c", 0, 0.0892, 0.25], ["Se", "8f", 0, 0.3584, 0.0548]], "relaxed_in": "r²SCAN+rVV10", "starting_structure": "a calculated one, made by putting other elements into a structure from the Materials Project or the Crystallography Open Database and relaxing it with the learned potential PET-OMat"}, "values": {"refractive_index_at_long_wavelengths": 2.57, "electronic_permittivity": 6.63, "refractive_index_at_589_nm": 2.78, "refractive_index_at_589_nm_by_polarisation": {"along a": 2.81, "along b": 2.76, "along c": 2.78}, "birefringence_at_long_wavelengths": 0.03, "birefringence_at_589_nm": 0.046, "abbe_number": null, "onset_of_direct_absorption_at_1_per_μm_eV": 2.52, "onset_above_band_gap_eV": 0.34, "onset_of_direct_absorption_at_10_per_μm_eV": 3.41, "direct_absorption_at_589_nm_per_μm": 0, "efficiency_of_an_ideal_solar_cell_0.5_μm_thick_by_direct_absorption_percent": 9.7}, "ground_state": {"method": "r²SCAN+rVV10", "program": "dft", "energy_above_hull_meV_per_atom": 9, "magnetic_order": "none"}, "notes_on_the_results": {"notes": ["Every transition is moved up by 0.46 eV, which makes the least direct gap 2.41 eV, as in HSE06. The band gap in HSE06 is 2.18 eV, and without phonons nothing is absorbed between the two.", "The transition across r²SCAN+rVV10's least direct gap, at the zone-boundary point k = (0, 1, 0), is weak: its Kane energy 2|p|²/m is 0.20 eV, as a mean over polarisations (0.00 along a, 0.00 along b and 0.59 along c). The first transition at that point whose mean Kane energy is 1 eV or more lies 0.87 eV higher.", "Some polarisation reaches 1 per μm at 2.49 eV, and at 2.92 eV all of them do, a spread of 0.42 eV. By axis, it is first reached at 2.49 eV along a, 2.78 eV along b and 2.92 eV along c.", "Up to 9 eV, the mean ε₂, smoothed by 0.1 eV, has peaks of 11 at 4.1 eV and 9.9 at 5.2 eV.", "The mean index rises by 0.2204 from 656 to 486 nm, for an Abbe number of 8.1, which doesn't count, since the crystal absorbs at or near those wavelengths.", "Sunlight (AM1.5G) offers 10.9 mA/cm² above the band gap of 2.18 eV, of which a film 500 nm thick on a mirror, with no reflection at its front, absorbs 5.6 by direct transitions. With only the radiative loss of a perfect absorber with that gap, a film's efficiency would be 9.7%.", "Spin–orbit coupling, which is left out, narrows the band gap by 0.09 eV, and may move the onsets by as much.", "The remaining notes are on the crystal's structure and ground state.", "The crystal lies 9 meV per atom above another structure of this formula, one from Alexandria in space group P2_1/m."]}, "run_times": {"this_property": ["HSE06 single point (12 atoms, 48 k-points): 29 s on 16 vCPUs (AMD EPYC).", "r²SCAN+rVV10 single point with independent-particle optics, 2 runs (12 atoms, 81 k-points): 37 s (1 k-point for the optics, 42 empty bands) and 13 min (76 empty bands, k·p interpolation between the k-points) on 4 vCPUs (AMD EPYC).", "Together these used 61 vCPU-minutes."]}}